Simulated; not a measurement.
{"formula": "FeAl2S4", "space_group": "I-4", "property": "orbital make-up of the electronic states", "method": {"name": "r²SCAN, with Löwdin's projections of the states", "program": "our DFT code", "known_error": "In our tests on 61 crystals, our DFT code and VASP agreed within 0.05 eV on a centre and 1 point on a share nine times in ten, but another choice of orbitals often changes a share by 10 to 60% of itself, and typically moves a centre by 0.1 eV, or by 0.3 for an early metal's d and 0.7 for a metal's p."}, "notes": ["Our DFT code projects the states on free atoms' orbitals, made orthogonal by Löwdin's method, and our own script averages over energy, so counts and shares are approximate.", "A shell's centre is the mean energy of the middle 80% of its filled states, over all its element's atoms, and its marks are the means around their 10% and 90% points. Its count includes its share of the bonds, so a formally empty shell has one too.", "Energies are from the valence-band top, and states are counted down to −12 eV, or −17 for Al 3p and S 3p. A shell may have gaps between its marks, so its centre is a mean and needn't be a level. Weight in a distant band can pull a mark far out, and the centre too.", "The shares of the highest filled and the lowest empty state are means over any states that are degenerate with them. Those within 0.3 eV can differ, since a flatter band nearby can outweigh that state.", "The rest of the states lies in shells that aren't named, such as most elements' outer s, or in no orbital, as between the atoms. Most metals' empty p shells aren't projected on, so their neighbours' counts and shares take in part of that weight.", "The remaining notes are on the crystal's structure and ground state.", "r²SCAN can choose the wrong magnetic order, or give one to a crystal that really has none."], "caution": "The crystal's structure or ground state is in some doubt; see the notes after the results.", "values": {"filled_shells": {"Fe 3d": {"electrons_per_atom": 6.3, "centre_eV": -3.13, "lower_mark_eV": -5.0, "upper_mark_eV": -0.4}, "Al 3p": {"electrons_per_atom": 1.6, "centre_eV": null, "lower_mark_eV": null, "upper_mark_eV": -2.9}, "S 3p": {"electrons_per_atom": 4.8, "centre_eV": -3.61, "lower_mark_eV": -6.0, "upper_mark_eV": -1.7}}, "shares_within_0.3_eV_of_the_valence_band_top_percent": {"Fe 3d": 86, "S 3p": 7, "Al 3p": 2, "the rest": 4}, "shares_within_0.3_eV_of_the_conduction_band_bottom_percent": {"Fe 3d": 85, "S 3p": 6, "Al 3p": 3, "the rest": 6}, "shares_of_the_highest_filled_state_percent": {"Fe 3d": 85, "S 3p": 9, "Al 3p": 3, "the rest": 3}, "shares_of_the_lowest_empty_state_percent": {"Fe 3d": 87, "S 3p": 3, "Al 3p": 2, "the rest": 8}}, "structure": {"cell": {"a": 5.392, "c": 10.174}, "sites": [["Fe", "2a", 0, 0, 0], ["Al", "2b", 0, 0, 0.5], ["Al", "2c", 0, 0.5, 0.25], ["S", "8g", 0.2403, 0.2463, 0.3724]], "relaxed_in": "r²SCAN", "starting_structure": "a calculated one from the Alexandria database"}, "ground_state": {"method": "r²SCAN", "program": "our DFT code", "energy_above_hull_meV_per_atom": 0, "magnetic_order": "antiferromagnetic"}, "notes_on_the_results": {"notes": ["Part of Al 3p lies far down, among the s bands, which pull its lower mark down to −13.7 eV, and can pull its centre too, which comes out at −7.46 eV, so neither is given as a value.", "The remaining notes are on the crystal's structure and ground state.", "Without a U, the gap in r²SCAN of a compound with moments on an open d shell can be several times too narrow."]}, "run_times": {"this_property": ["Our DFT code, r²SCAN single point with density of states (14 atoms, 90 k-points, 720-point k-mesh for the density of states, spin-polarised): 2.9 min on 16 vCPUs (Intel Xeon)."]}}